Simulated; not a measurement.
{"subject": "A step of wet etching: the Ga–N bond of GaF₂(H₂O)–NHGa(OH)₂(H₂O), attacked in water by water, with 3 further water molecules", "context": "The cluster is a free molecule that stands for one site of GaN, with no lattice to hold it. A metal starts with at most four neighbours here, fewer than it has in many solids, and so may react far more easily than its film. Its levels include its uptake of water, which is taken to be fast, so they aren't like for like with a nonmetal's. It can take up only the case's own few waters, which it shares with any second metal, so it may still have too few. The etchant is met in rinses and every aqueous bath. Clusters and etchants are crossed systematically, so this needn't be a workable etch, and one step's rate isn't a film's etch rate.", "cluster_smiles": "[OH][Ga]([OH])(<-[OH2])[NH:2][Ga:1](<-[OH2])([F])[F]", "etchant_smiles": "[OH2:3]", "numbered_atoms": "1 is the centre, 2 leaves it, and 3 or an atom like it attacks. Protons on N, O, S and halogens are free to move, so the names are of the starting forms.", "total_charge": 0, "method": {"search": "A learned potential (OrbMol-v2), with a correction for the solvent that we fitted to DFT, searched at random for the complexes, intermediates and saddles, with protons passing directly or by way of the other molecules. It kept only paths on which the named etchant breaks the named bond, though a water may bind the centre too, and which leave the cluster's other bonds whole. So an attack by another of the molecules, on another bond or on a capping group may be faster. It also left out structures with a further bridge to a metal, which can be much lower. Most of that search ran on a quicker network that we taught to copy the potential, which then refined the lowest. A second search tried more of the waters on each metal, and other ways of sharing them and their protons, at the minima and saddles of the likelier paths, and a third did so again at those that then seemed to decide the barrier. DFT converged those that seemed clearly lower, and ωB97M-V chose among them. B3LYP-D4 binds each of a metal's ligands about 10 kJ/mol more weakly than ωB97M-V. That, and its liking for H₃O⁺, were then allowed for in choosing those forms, the paths and the side wells. All structures are closed shells, so no path by way of radicals, or of the solid's own electrons and holes, was searched.", "structures_and_vibrations": "B3LYP-D4 in PySCF, in a C-PCM continuum of water with SMD's radii (but at least 2 Å for metals), then converged the lowest candidates, followed each saddle downhill to both its ends by relaxations in short steps, and gave the vibrations, by differences of its forces. Its basis is def2-SVP on H to F, and def2-TZVP on heavier atoms without the main groups' f functions, with diffuse functions on N, chalcogens and halogens. Every structure, vibration and energy here is from DFT or beyond. ", "energies": "Final energies are single points by PySCF, in the def2-TZVPD basis with density fitting, in SMD's continuum of water at 25 °C, with SMD18's radii for Br and I and at least 2 Å for each metal. Elements past Kr have def2's scalar-relativistic core potentials, and there is no other relativity, no spin–orbit coupling and no counterpoise correction. The second continuum is C-PCM, with 1.2 times the van der Waals radii (1.32 Å for H, and at least 2.4 Å for metals) and no surface tensions. The values in a vacuum are on the same structures. There most ions with two or more negative charges don't bind their last electrons, which only the basis holds in. CCSD(T) is a composite estimate of its basis limit in a vacuum, with ωB97M-V's solvation energy added: Hartree–Fock in quadruple zeta, MP2's correlation extrapolated from triple and quadruple zeta (both by PySCF), and Psi4's DLPNO-CCSD(T) less its local MP2 in triple zeta, with its normal cut-offs, but for a tight one on pairs and looser ones on triples. The bases are jun-cc-pV(n+d)Z for H, B to F and Al to Cl, cc-pwCVnZ for the d block, and aug-cc-pwCVnZ less its highest diffuse shell for the heavier p block, with core potentials from Cu on. The d block's outer cores and the heavier p block's d shells are correlated, and other cores are frozen. On 14 small reactions of ours, the local approximation was 0.014 eV (0.6% of their mean size) from canonical CCSD(T) on average, and at most 0.04 eV (3%), and bound every complex a little too weakly.", "charges_and_bond_orders": "Charges, Wiberg's bond orders (both in intrinsic atomic orbitals) and frontier levels are ωB97M-V's in SMD. Atoms are numbered by their lines in that point's own structure, and angles are in degrees.", "free_energies": "A free energy adds to each method's energy the zero-point and thermal terms of a rigid rotor and harmonic oscillator, with Grimme's free-rotor entropy for soft modes, at 1 mol/L. Each state is the lowest arrangement that was found for it, with no symmetry number or entropy of conformers, so values are for one bond. Changes of conformer and of hydrogen bonds, the moves of protons away from an intermediate's centre or within the reactants' and products' complexes, and a metal's uptake of water are all taken to be fast.", "barriers_and_rates": "The barrier is the largest rise in free energy along the path, from the separate reactants, their complex, or any intermediate that is reached before that rise's top. B3LYP-D4, with estimated thermal terms, judges which minima off the path are so reached. But where such a minimum seemed deep enough to raise the barrier, and its way in lay within about 30 kJ/mol of that top, ωB97M-V at 25 °C settles it for all methods. Every method's barrier is along the path that is lowest by ωB97M-V, which needn't be its own lowest. Rates are Eyring's, with no tunnelling or recrossing. The continuum is that of pure water at 25 °C at every temperature, which is a rough stand-in for a hot or concentrated bath, and its own entropy is counted in the energy. Bringing molecules together costs a gas's entropy here, so a barrier from the separate reactants probably grows too fast with temperature, by roughly 15 kJ/mol in 100 K, and these rates give no reliable activation energy."}, "known_errors": "These calculations missed their check against measurements, in every method. On 31 measured rates of molecules in water, ωB97M-V's barriers are 13 kJ/mol (17%) off on average, which is over a hundredfold in rate. It orders 49 of 53 clearly different pairs of molecules' rates rightly, but its differences are about as far off as the measured ones are large. Against 19 etch rates of Si, Ge and their compounds, each taken as one site's barrier, it's 27 kJ/mol (30%) off, and orders only 16 of 21 clear pairs rightly, so it doesn't predict selectivities. Its 22 activation energies are 30 kJ/mol (51%) too low on average. No molecule tested an oxidation, fluoride's attack on Si, or any bond of Si or Ge but Si–O, and nothing tested HfO₂, ZrO₂, a low-k film or any III–V compound but AlN. For metals, ωB97M-V's barriers are 15 kJ/mol (29%) too low on average for eight exchanges on dissolved Al and Ga. Against nine etch rates of metals' oxides they are 44 (54%) too low, and order only 8 of 14 clear pairs rightly. In our own tests, three new searches in place of the one, with an earlier and less thorough way of following them up, moved 102 barriers by 4 kJ/mol (6%) on average, 13 of them by over 10, and by at most 26. Converging and vibrating the structures again in a triple-zeta basis on every atom moved 21 smaller cases' barriers by 1.2 kJ/mol (1.4%) on average, and by at most 4. The forces leave out the grid's response. Adding it, on a finer grid, moved 34 structures' free energies by 0.3 kJ/mol on average (0.4% of a typical barrier), and by at most 3.", "separate_reactants": {"about": "The zero of every level is the cluster alone at 1 mol/L, and the etchant together with its waters at 13.8 mol/L, which is pure water's 55.3 shared among such clusters, each in the continuum. The cluster's form has NH₂(Ga)(Ga) and OH(Ga) in place of the named form's NH(Ga)(Ga) and OH₂(Ga), since none was found that is clearly lower by ωB97M-V. Its metal has taken up no more water there, so the other levels include any that it then binds.", "cluster": {"centre": "Ga6", "centre's_charge": 1.48, "centre's_neighbours": [{"atoms": "Ga6–N5", "group": "NH₂(Ga), which leaves", "length_ang": 1.954, "bond_order": 0.55, "charge": -0.96, "hydrogen_bonds_accepted": 0}, {"atoms": "Ga6–O7", "group": "OH", "length_ang": 1.853, "bond_order": 0.62, "charge": -0.86, "hydrogen_bonds_accepted": 1, "angle_from_the_leaving_atom": 107}, {"atoms": "Ga6–F8", "group": "F", "length_ang": 1.814, "bond_order": 0.58, "charge": -0.63, "hydrogen_bonds_accepted": 0, "angle_from_the_leaving_atom": 110}, {"atoms": "Ga6–F9", "group": "F", "length_ang": 1.816, "bond_order": 0.58, "charge": -0.63, "hydrogen_bonds_accepted": 0, "angle_from_the_leaving_atom": 110}], "highest_filled_eV": -11.014, "lowest_empty_eV": 0.286}, "etchant_with_its_waters": {"molecules": "4 H₂O", "highest_filled_eV": -11.552}}, "mechanism": "hydrolysis, in which the metal's uptake of water isn't counted as a step of its own", "lowest_path_found": [{"point": "the reactants' complex", "molecules": "Ga₂H₉NO₅F₂ + 3 H₂O", "free_energy_at_25_C_kJ_per_mol": {"ωB97M-V": -8.2, "PBE0-D3(BJ)": -9.5, "r²SCAN-D4": -21.0, "LC-ωPBE-D3(BJ)": -3.8, "ωB97M-V in C-PCM": -8.2}, "energy_without_thermal_terms_by_ωB97M-V_kJ_per_mol": -75.7, "centre": "Ga6", "centre's_charge": 1.38, "centre's_neighbours": [{"atoms": "Ga6–N5", "group": "NH₂(Ga), which leaves", "length_ang": 1.978, "bond_order": 0.51, "charge": -0.95, "hydrogen_bonds_accepted": 0}, {"atoms": "Ga6–O7", "group": "OH", "length_ang": 1.863, "bond_order": 0.63, "charge": -0.89, "hydrogen_bonds_accepted": 1, "angle_from_the_leaving_atom": 130}, {"atoms": "Ga6–F8", "group": "F", "length_ang": 1.838, "bond_order": 0.56, "charge": -0.65, "hydrogen_bonds_accepted": 0, "angle_from_the_leaving_atom": 113}, {"atoms": "Ga6–F9", "group": "F", "length_ang": 1.927, "bond_order": 0.43, "charge": -0.64, "hydrogen_bonds_accepted": 1, "angle_from_the_leaving_atom": 91}, {"atoms": "Ga6–O11", "group": "OH₂", "length_ang": 2.129, "bond_order": 0.31, "charge": -0.71, "hydrogen_bonds_accepted": 0, "angle_from_the_leaving_atom": 86}]}, {"point": "saddle 1", "what": "Between the two ends of its descents, Ga6–N5 breaks.", "unstable_mode_per_cm": "66i", "that_mode_mostly_changes": ["N5–Ga6"], "free_energy_at_25_C_kJ_per_mol": {"ωB97M-V": 48.3, "PBE0-D3(BJ)": 45.2, "r²SCAN-D4": 37.9, "LC-ωPBE-D3(BJ)": 53.4, "ωB97M-V in C-PCM": 32.7}, "energy_without_thermal_terms_by_ωB97M-V_kJ_per_mol": -6.9, "centre": "Ga6", "centre's_charge": 1.43, "centre's_neighbours": [{"atoms": "Ga6–N5", "group": "NH₂(Ga), which leaves", "length_ang": 3.156, "bond_order": 0.09, "charge": -0.99, "hydrogen_bonds_accepted": 0}, {"atoms": "Ga6–O7", "group": "OH", "length_ang": 1.854, "bond_order": 0.61, "charge": -0.87, "hydrogen_bonds_accepted": 1, "angle_from_the_leaving_atom": 79}, {"atoms": "Ga6–F8", "group": "F", "length_ang": 1.846, "bond_order": 0.54, "charge": -0.66, "hydrogen_bonds_accepted": 0, "angle_from_the_leaving_atom": 176}, {"atoms": "Ga6–F9", "group": "F", "length_ang": 1.822, "bond_order": 0.57, "charge": -0.64, "hydrogen_bonds_accepted": 0, "angle_from_the_leaving_atom": 76}, {"atoms": "Ga6–O11", "group": "OH", "length_ang": 1.852, "bond_order": 0.62, "charge": -0.87, "hydrogen_bonds_accepted": 1, "angle_from_the_leaving_atom": 76}]}, {"point": "the products' complex", "molecules": "GaH₇NO₃⁺ + GaH₂O₂F₂⁻ + 3 H₂O", "free_energy_at_25_C_kJ_per_mol": {"ωB97M-V": -19.9, "PBE0-D3(BJ)": -27.2, "r²SCAN-D4": -32.6, "LC-ωPBE-D3(BJ)": -18.3, "ωB97M-V in C-PCM": -23.2}, "energy_without_thermal_terms_by_ωB97M-V_kJ_per_mol": -83.4, "centre": "Ga6", "centre's_charge": 1.47, "centre's_neighbours": [{"atoms": "Ga6–N5", "group": "NH₃(Ga), which leaves", "length_ang": 3.771, "bond_order": 0, "charge": -0.79, "hydrogen_bonds_accepted": 0}, {"atoms": "Ga6–O7", "group": "OH", "length_ang": 1.852, "bond_order": 0.63, "charge": -0.87, "hydrogen_bonds_accepted": 1}, {"atoms": "Ga6–F8", "group": "F", "length_ang": 1.832, "bond_order": 0.54, "charge": -0.63, "hydrogen_bonds_accepted": 1}, {"atoms": "Ga6–F9", "group": "F", "length_ang": 1.819, "bond_order": 0.59, "charge": -0.63, "hydrogen_bonds_accepted": 0}, {"atoms": "Ga6–O11", "group": "OH", "length_ang": 1.849, "bond_order": 0.63, "charge": -0.86, "hydrogen_bonds_accepted": 2}]}], "barrier": {"at_25_C_kJ_per_mol": {"ωB97M-V": 56.6, "PBE0-D3(BJ)": 54.7, "r²SCAN-D4": 58.9, "LC-ωPBE-D3(BJ)": 57.2, "ωB97M-V in C-PCM": 40.9}, "range_over_the_methods_kJ_per_mol": 18.0, "that_range_as_percent_of_ωB97M-V's_barrier": 32, "by_ωB97M-V_it_runs": "from the reactants' complex to saddle 1", "its_parts_by_ωB97M-V_kJ_per_mol": {"energy_in_a_vacuum": 67.2, "the_continuum": 1.6, "zero_point_energy": -9.9, "thermal_enthalpy": 1.1, "minus_T_times_entropy": -3.5}, "the_same_rise_by_the_structures'_B3LYP-D4_kJ_per_mol": 55.7}, "rates": [{"celsius": 25, "barrier_by_ωB97M-V_kJ_per_mol": 56.6, "log10_of_the_rate_per_second_in_pure_water": {"ωB97M-V": 2.9, "PBE0-D3(BJ)": 3.2, "r²SCAN-D4": 2.5, "LC-ωPBE-D3(BJ)": 2.8, "ωB97M-V in C-PCM": 5.6}}, {"celsius": 80, "barrier_by_ωB97M-V_kJ_per_mol": 58.5, "log10_of_the_rate_per_second_in_pure_water": {"ωB97M-V": 4.2, "PBE0-D3(BJ)": 4.7, "r²SCAN-D4": 4.2, "LC-ωPBE-D3(BJ)": 3.5, "ωB97M-V in C-PCM": 6.5}}, {"celsius": 160, "barrier_by_ωB97M-V_kJ_per_mol": 73.2, "log10_of_the_rate_per_second_in_pure_water": {"ωB97M-V": 4.1, "PBE0-D3(BJ)": 4.5, "r²SCAN-D4": 5.4, "LC-ωPBE-D3(BJ)": 3.5, "ωB97M-V in C-PCM": 6.0}}], "net_reaction": {"about": "That bond's reaction with the neutral reagent, between separate molecules in the continuum with no explicit water, each at 1 mol/L but for water, which is pure. The form of [OH][Ga]([OH])(<-[OH2])[NH][Ga](<-[OH2])([F])[F] that is used has NH₂(Ga)(Ga) and OH(Ga) in place of the named form's NH(Ga)(Ga) and OH₂(Ga), since none was found that is clearly lower by ωB97M-V. The form of [NH2][Ga]([OH])([OH])<-[OH2] that is used has NH₃(Ga) and OH(Ga) in place of the named form's NH₂(Ga) and OH₂(Ga), since none was found that is clearly lower by ωB97M-V. Against eight measured equilibria, ωB97M-V's net reactions are 28 kJ/mol (109%) too favourable for the four in which HF replaces a borate's OH, and 6 (47%) off on average for the rest.", "smiles": "O + [OH][Ga]([OH])(<-[OH2])[NH][Ga](<-[OH2])([F])[F] >> [NH2][Ga]([OH])([OH])<-[OH2] + [OH][Ga](<-[OH2])([F])[F]", "free_energy_at_25_C_kJ_per_mol": {"ωB97M-V": -3.0, "PBE0-D3(BJ)": 3.1, "r²SCAN-D4": -1.1, "LC-ωPBE-D3(BJ)": 0.4, "CCSD(T)": -5.3, "ωB97M-V in C-PCM": 2.5}, "energy_without_thermal_terms_by_ωB97M-V_kJ_per_mol": 23.9}, "starts_in_the_search": 13036, "series": ["MF₂(H₂O)–NHM(OH)₂(H₂O), in which what changes is the element M", "GaF₂(H₂O)–NHGa(OH)₂(H₂O) with each etchant"], "structures_ang": {"the separate cluster": ["O 2.055 1.283 -0.583", "Ga 1.309 -0.210 0.163", "O 2.299 -1.629 0.749", "O 0.281 0.423 1.727", "N -0.106 -0.817 -1.055", "Ga -1.832 0.097 -0.979", "O -2.027 0.752 0.743", "F -1.880 1.411 -2.228", "F -3.159 -1.073 -1.387", "H 2.783 1.637 -0.051", "H 3.164 -1.355 1.088", "H -0.265 -1.819 -0.893", "H 0.265 -0.198 2.475", "H 0.250 -0.750 -2.016", "H -2.440 1.628 0.788", "H -0.698 0.621 1.458"], "the reactants' complex": ["O 3.412 0.373 0.467", "Ga 1.610 0.302 0.802", "O 0.971 0.742 2.480", "O 1.067 -1.528 0.498", "N 0.718 1.483 -0.469", "Ga -0.770 0.859 -1.613", "O -1.779 -0.705 -1.520", "F -1.407 2.153 -2.753", "F 0.474 0.135 -2.895", "O 1.498 -2.107 -2.005", "O -2.069 1.673 -0.135", "O -1.472 -1.802 0.884", "O -1.668 0.602 2.267", "H 3.915 -0.218 1.046", "H 1.338 0.177 3.177", "H 1.246 -1.821 -0.457", "H 0.076 -1.693 0.690", "H 0.403 2.309 0.050", "H -1.443 -1.347 -2.163", "H 1.442 1.821 -1.112", "H 1.165 -1.270 -2.421", "H 2.445 -2.141 -2.208", "H -1.968 1.289 0.785", "H -3.005 1.564 -0.367", "H -1.674 -1.060 1.494", "H -1.689 -1.431 -0.019", "H -0.691 0.688 2.465", "H -2.145 0.952 3.034"], "saddle 1": ["O -0.240 -0.995 -1.111", "Ga -1.297 0.373 -0.242", "O -2.555 -0.514 0.776", "O -0.168 1.143 1.116", "N -1.396 1.690 -1.549", "Ga 1.695 2.162 -1.977", "O 1.524 2.538 -0.169", "F 3.479 2.453 -2.350", "F 0.914 3.381 -3.082", "O 0.586 -2.971 0.414", "O 1.429 0.390 -2.446", "O 0.759 -0.523 2.914", "O -1.242 -2.270 2.303", "H 0.125 -1.750 -0.553", "H -3.268 -0.887 0.235", "H 0.248 0.524 1.795", "H 0.558 1.715 0.667", "H -1.833 2.561 -1.245", "H 1.397 3.485 -0.004", "H -1.855 1.399 -2.413", "H 0.423 -3.833 0.001", "H -0.080 -2.894 1.140", "H 0.508 -0.540 -1.642", "H 2.261 -0.027 -2.720", "H 0.077 -1.232 2.813", "H 1.595 -0.935 2.644", "H -1.839 -1.669 1.775", "H -1.804 -2.772 2.911"], "the products' complex": ["O -1.090 0.360 -1.365", "Ga 0.250 1.711 -1.095", "O -0.503 3.347 -1.413", "O 1.734 1.157 -2.039", "N 0.782 1.694 0.799", "Ga -2.083 -0.474 1.948", "O -2.911 0.203 0.436", "F -1.285 1.012 2.664", "F -3.275 -1.094 3.174", "O 1.866 -0.893 1.489", "O -0.783 -1.744 1.606", "O -0.246 -2.063 -1.058", "O 2.400 -1.315 -1.225", "H -0.884 -2.533 2.161", "H -0.799 3.443 -2.330", "H 3.167 -1.683 -1.689", "H 1.612 1.234 -2.998", "H 1.375 2.499 1.021", "H -3.642 -0.355 0.130", "H 1.307 0.829 1.041", "H -0.027 1.714 1.441", "H 0.946 -1.235 1.571", "H -1.864 0.360 -0.694", "H -0.733 -0.597 -1.329", "H 0.730 -1.967 -1.138", "H -0.427 -2.070 -0.084", "H 2.240 -0.407 -1.604", "H 2.144 -1.136 0.580"]}, "run_times": ["search by a learned potential (OrbMol-v2) plus a model of solvation (28 atoms): 747 s on 32 vCPUs (Intel Xeon).", "convergence of saddles, with the descents to their ends, by B3LYP-D4 in C-PCM water, in PySCF (28 atoms): 703 s on 16 vCPUs (AMD EPYC).", "relaxation of the lowest candidates by B3LYP-D4 in C-PCM water, in PySCF, 2 runs (28 atoms): 491 to 568 s each on 16 vCPUs (AMD EPYC, Intel Xeon).", "search by a learned potential (OrbMol-v2) plus a model of solvation, 10 runs (11 to 28 atoms): 32 to 905 s each on 16 vCPUs (AMD EPYC, Intel Xeon).", "vibrations by B3LYP-D4 in C-PCM water, in PySCF, 3 runs (28 atoms): 688 to 800 s each on 32 vCPUs (AMD EPYC, Intel Xeon).", "def2-TZVPD single points in PySCF, in four functionals in SMD water, and in ωB97M-V also in C-PCM and a vacuum, 3 runs (28 atoms): 684 to 825 s each on 8 vCPUs (AMD EPYC).", "relaxation of the lowest candidates by B3LYP-D4 in C-PCM water, in PySCF (16 atoms): 359 s on 8 vCPUs (AMD EPYC).", "vibrations by B3LYP-D4 in C-PCM water, in PySCF (16 atoms): 305 s on 16 vCPUs (AMD EPYC).", "relaxation of the lowest candidates by B3LYP-D4 in C-PCM water, in PySCF, 5 runs (3 to 12 atoms): 17 to 157 s each on 4 vCPUs (AMD EPYC, Intel Xeon).", "vibrations by B3LYP-D4 in C-PCM water, in PySCF, 4 runs (3 to 12 atoms): 7 to 235 s each on 4 vCPUs (AMD EPYC, Intel Xeon).", "search by a learned potential (OrbMol-v2) plus a model of solvation, 2 runs (3 to 8 atoms): 10 to 167 s each on 4 vCPUs (AMD EPYC).", "def2-TZVPD single points in PySCF, in four functionals in SMD water, and in ωB97M-V also in C-PCM and a vacuum, 5 runs (3 to 16 atoms): 18 to 616 s each on 4 vCPUs (AMD EPYC)."]}